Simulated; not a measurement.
{"formula": "Sr3AlAs3", "space_group": "Cmce", "property": "spin–orbit splittings at the band edges", "method": {"name": "r²SCAN with spin–orbit coupling", "program": "dft", "known_error": "In our tests on 11 semiconductors with no atom heavier than tellurium, r²SCAN's split-off energies were typically 5% under the measured ones (in Carrier and Wei, arXiv:cond-mat/0403409), while its gaps are usually too narrow, and its spin splittings have had only one test against measurement (Sakano et al., arXiv:1205.3005)."}, "notes": ["The bands, and so the gap, were made self-consistent with spin–orbit coupling, with no atom moved.", "The crystal has an inversion, which with time reversal keeps every level twofold, so no band's spins are split.", "The remaining notes are on the crystal's structure and ground state.", "The gap in r²SCAN+rVV10 is typically 20 to 30% too narrow, by our tests."], "caution": "Some of these results are doubtful; see the notes after them.", "structure": {"cell": {"a": 19.129, "b": 6.564, "c": 12.688}, "sites": [["Sr", "8f", 0, 0.174, 0.1512], ["Sr", "16g", 0.1769, 0.1877, 0.8687], ["Al", "8d", 0.4153, 0, 0], ["As", "8f", 0, 0.2096, 0.3976], ["As", "16g", 0.1586, 0.2042, 0.6201]], "relaxed_in": "r²SCAN+rVV10", "starting_structure": "a measured one from the Crystallography Open Database"}, "values": {"r²SCAN_gap_without_the_coupling_eV": 1.3, "r²SCAN_gap_with_the_coupling_eV": 1.25, "valence_top_at": "Γ", "conduction_bottom_at": "Γ", "valence_spin_splitting_meV": 0, "valence_spin_splitting_coefficient_α_eV_Å": 0, "conduction_spin_splitting_meV": 0, "conduction_spin_splitting_coefficient_α_eV_Å": 0}, "ground_state": {"method": "r²SCAN+rVV10", "program": "dft", "energy_above_hull_meV_per_atom": 0, "magnetic_order": "none"}, "notes_on_the_results": {"notes": ["Without the coupling, the valence edge at Γ has three levels within 103 meV. With it, the second pair of levels there lies 64 meV lower than the first, and the third 159 meV lower. The closest fit to one threefold level has a split-off energy of 107 meV. That doesn't count as a value, since without the coupling another level lies only 37 meV beyond them, and may be among those pairs.", "Without the coupling, the conduction edge isn't a threefold level that lies clear of the other bands, so it gets no split-off energy.", "The remaining notes are on the crystal's structure and ground state.", "Learned potentials relaxed some other structures of this formula and put them higher, and DFT didn't calculate them, so one may still be lower."]}, "run_times": {"this_property": ["r²SCAN single point (28 atoms, 12 k-points): 18 s on 4 vCPUs (AMD EPYC).", "r²SCAN single point (28 atoms, 48 k-points): 16 s on 16 vCPUs (AMD EPYC).", "r²SCAN single point with band energies (28 atoms, 12 k-points, bands at 31 k-points): 17 s on 16 vCPUs (AMD EPYC).", "r²SCAN single point with band energies (28 atoms, 12 k-points, bands at 4 k-points): 22 s on 4 vCPUs (AMD EPYC).", "r²SCAN+SOC single point with band energies (28 atoms, 12 k-points, with a search for the band edges over many further k-points): 27 s on 16 vCPUs (AMD EPYC).", "Together these used 19 vCPU-minutes."]}}